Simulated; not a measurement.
{"formula": "IrV2Te6", "space_group": "C2/m", "property": "orbital make-up of the electronic states", "method": {"name": "r²SCAN, with Löwdin's projections of the states", "program": "our DFT code", "known_error": "In our tests on 61 crystals, our DFT code and VASP agreed within 0.05 eV on a centre and 1 point on a share nine times in ten, but another choice of orbitals often changes a share by 10 to 60% of itself, and typically moves a centre by 0.1 eV, or by 0.3 for an early metal's d and 0.7 for a metal's p."}, "notes": ["Our DFT code projects the states on free atoms' orbitals, made orthogonal by Löwdin's method, and our own script averages over energy, so counts and shares are approximate.", "A shell's centre is the mean energy of the middle 80% of its filled states, over all its element's atoms, and its marks are the means around their 10% and 90% points. Its count includes its share of the bonds, so a formally empty shell has one too.", "Energies are from the Fermi level, and states are counted down to −12 eV, or −17 for V 3d, Te 5s and Te 5p. A shell may have gaps between its marks, so its centre is a mean and needn't be a level. Weight in a distant band can pull a mark far out, and the centre too.", "Densities of states are of both spins, and are converged to about 5%, except beside narrow peaks and in dips. Those at the Fermi level are averaged over about 0.1 eV, so beside a steep edge they take in its tail.", "The rest of the states lies in shells that aren't named, such as most elements' outer s, or in no orbital, as between the atoms. Most metals' empty p shells aren't projected on, so their neighbours' counts and shares take in part of that weight.", "These states are calculated without spin–orbit coupling, which would split Ir 5d and Te 5p.", "The remaining notes are on the crystal's structure and ground state.", "r²SCAN can give a metal moments that are too large, or that the real one lacks, and can choose the wrong order."], "structure": {"cell": {"a": 19.726, "b": 4.029, "c": 5.644, "beta": 90.32}, "sites": [["Ir", "2a", 0, 0, 0], ["V", "4i", 0.3304, 0, 0.4902], ["Te", "4i", 0.1168, 0, 0.7666], ["Te", "4i", 0.2143, 0, 0.2287], ["Te", "4i", 0.4545, 0, 0.7229]], "relaxed_in": "r²SCAN", "starting_structure": "a calculated one from the Open Quantum Materials Database"}, "values": {"filled_shells": {"Ir 5d": {"electrons_per_atom": 8.0, "centre_eV": -3.36, "lower_mark_eV": -5.4, "upper_mark_eV": -1.6}, "V 3d": {"electrons_per_atom": 3.9, "centre_eV": -1.56, "lower_mark_eV": -4.2, "upper_mark_eV": -0.4}, "Te 5s": {"electrons_per_atom": 1.8, "centre_eV": -11.65, "lower_mark_eV": -13.0, "upper_mark_eV": -8.6}, "Te 5p": {"electrons_per_atom": 4.2, "centre_eV": -3.35, "lower_mark_eV": -5.7, "upper_mark_eV": -1.1}}, "states_at_the_fermi_level_per_eV_per_atom": 0.22, "mean_states_per_eV_per_atom_in_ranges_from_the_fermi_level": {"−1.5 to 0 eV": 0.65, "−0.3 to 0 eV": 0.31, "0 to 0.3 eV": 0.52, "0 to 1.5 eV": 0.55}, "shares_at_the_fermi_level_percent": {"V 3d": 44, "Te 5p": 43, "Ir 5d": 7, "Te 5s": 3, "the rest": 3}, "states_at_the_fermi_level_per_eV_per_atom_of_its_element": {"Ir 5d": 0.14, "V 3d": 0.43, "Te 5s": 0.009, "Te 5p": 0.14}}, "ground_state": {"method": "r²SCAN", "program": "our DFT code", "energy_above_hull_meV_per_atom": 98, "magnetic_order": "antiferromagnetic"}, "notes_on_the_results": {"notes": ["Within 1.5 eV of the Fermi level the density of states, per eV and atom and averaged over about 0.1 eV, is highest (0.93) at −0.70 eV. Within 1.5 eV of the Fermi level it is lowest (0.20) at −0.05 eV."]}, "run_times": {"this_property": ["Our DFT code, r²SCAN single point with density of states (18 atoms, 189 k-points, 768-point k-mesh for the density of states, spin-polarised): 3.6 min on 16 vCPUs (AMD EPYC)."]}}